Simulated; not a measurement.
{"formula": "ZnTe", "space_group": "F-43m", "property": "relaxed structure and ground state", "method": {"name": "PBE+D3", "program": "dft", "in_general": "The crystal is relaxed with density functional theory in a plane-wave PAW code, using PBE+D3, with spin. That is PBE, a GGA functional, with the D3(BJ) correction for dispersion forces. DFT starts from a learned potential's guess (PET-MAD or PET-OMat) where that lies near the starting structure, and from the starting structure too where the guess goes far. A few collinear magnetic orders are tried wherever a moment survives, and the relaxation keeps the starting symmetry unless such an order lowers it. All this is at 0 K, for perfectly ordered crystals, without zero-point energy, spin–orbit coupling or a Hubbard U.", "caveats": ["Spin–orbit coupling, which is left out, may narrow this gap. In our tests on 257 tellurides, pooled over methods from PBE and r²SCAN to hybrids and G₀W₀, it took 0.2 eV off the gap in the median, and up to 0.6."]}, "values": {"volume_Å3_per_atom": 28.18, "density_g_per_cm3": 5.69, "formation_energy_eV_per_atom": -0.381, "band_gap_eV": 1.29, "least_direct_gap_eV": 1.29, "magnetic_order": "none"}, "structure": {"cell": {"a": 6.086}, "sites": [["Zn", "4a", 0, 0, 0], ["Te", "4c", 0.25, 0.25, 0.25]], "relaxed_in": "PBE+D3", "starting_structure": "a measured one from the Crystallography Open Database", "before_relaxation": {"space_group": "F-43m", "cell": {"a": 6.079}, "sites": [["Zn", "4a", 0, 0, 0], ["Te", "4c", 0.25, 0.25, 0.25]]}}, "measured": ["Measured at an unlisted temperature: a = 6.089 Å (Juza et al., Zeitschrift für anorganische und allgemeine Chemie 285, 61, 1956; COD 1540181). The relaxed volume is 0.1% smaller.", "The calculation began from the structure of COD 1523214 (Baudour et al., Journal of Physics and Chemistry of Solids, 1989, doi:10.1016/0022-3697(89)90493-9)."], "notes_on_the_results": {"notes": ["Relaxed ZnTe: space group F-43m, 2 atoms in the primitive cell, 28.18 Å³ per atom, 5.69 g/cm³", "Neighbours: Zn has 4 Te at 2.64 Å [ZnTe₄ tetrahedron]. Te has 4 Zn at 2.64 Å.", "Formation energy: −0.381 eV per atom, from hcp Zn (space group P6_3/mmc) and trigonal Te (space group P3_121).", "Magnetism: no moments survive from a start with parallel spins.", "Band gap (PBE+D3): 1.29 eV, direct, at Γ. Spin–orbit coupling, which is left out, may narrow this gap. In our tests on 257 tellurides, pooled over methods from PBE and r²SCAN to hybrids and G₀W₀, it took 0.2 eV off the gap in the median, and up to 0.6."]}, "run_times": {"this_calculation": ["PBE+D3 single point, 2 runs (2 atoms): 1 s (9×9×9 k-mesh) and 2 s (6×6×6 k-mesh, spin-polarised) on 4 vCPUs (Intel Xeon).", "PBE+D3 relaxation (2 atoms, 6×6×6 k-mesh, 4 steps): 4 s on 4 vCPUs (Intel Xeon).", "PBE+D3 single point with band energies, 2 runs (2 atoms, 6×6×6 k-mesh): 1 s (bands at 9 k-points) and 2 s (bands at 45 k-points) on 4 vCPUs (Intel Xeon).", "s-dftd3, D3 dispersion energies at several volumes (2 atoms): 1 s on 4 vCPUs (AMD EPYC).", "Together these used 44 vCPU-seconds."]}}